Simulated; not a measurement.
{"formula": "Y2AgSe", "space_group": "Cmcm", "property": "surface energy and work function", "of": {"face": "(0 0 1)", "termination": "Y2AgSe, with Y2AgSe at 2.08 Å beneath it as cut"}, "method": {"name": "r²SCAN on a slab", "program": "dft", "known_error": "In our r²SCAN tests, work functions were 0.2 eV too low on average and up to 0.7 (37 faces of 16 crystals), and five elements' mean surface energies within 21% of measurement; compounds' are untested."}, "notes": ["The surface stress is rough: in our test on one face of a metal, it went from 0.8 to 1.9 N/m with the mesh and the thickness.", "The cut breaks 8.5 Y–Ag (2.97 Å), 8.5 Y–Se (2.92 Å) and 2.1 Ag–Ag (2.87 Å) bonds per nm², for the two new faces together.", "The slab is bare and stoichiometric. A learned potential (PET-OMat) chose its cut and starting positions, from which r²SCAN relaxed it. A reconstruction may have been missed, and no other thickness was tried."], "structure": {"cell": {"a": 4.06, "b": 23.256, "c": 4.156}, "sites": [["Y", "4c", 0, 0.07, 0.25], ["Y", "4c", 0, 0.3173, 0.25], ["Ag", "4c", 0, 0.4576, 0.25], ["Se", "4c", 0, 0.1936, 0.25]], "relaxed_in": "r²SCAN", "starting_structure": "a calculated one from the Alexandria database", "slab": {"atoms": 24, "thickness_A": 12.5, "surface_cell": {"a": 4.06, "b": 11.8, "gamma": 99.9}}}, "values": {"surface_energy_J_per_m2": 1.06, "work_function_eV": 3.05, "tensile_surface_stress_averaged_over_directions_N_per_m": 1.2, "outer_atoms_move_out_from_slab_middle_A": {"Y": {"least": -0.26, "greatest": -0.08}, "Ag": 0.14, "Se": 0.01}}, "ground_state": {"method": "r²SCAN", "program": "dft", "energy_above_hull_meV_per_atom": 0, "magnetic_order": "none"}, "run_times": {"this_property": ["The learned potential PET-OMat, first guess at the structure, which DFT may not use (8 atoms): 8 s on 4 vCPUs (AMD EPYC).", "The learned potential PET-OMat, screening and relaxations of candidate slabs, 3 runs (at most 112 atoms): from 29 s (1 face) to 2.8 min (15 faces) on 16 vCPUs, summing to 4.2 min.", "r²SCAN relaxation in a fixed cell, 3 runs (cell with vacuum): from 7 s (8 atoms, 81 k-points, 4 steps) to 37 s (24 atoms, 36 k-points, 5 steps) on 16 vCPUs (AMD EPYC), summing to 81 s.", "r²SCAN single point (8 atoms, 182 k-points, cell with vacuum): 38 s on 4 vCPUs (Intel Xeon).", "r²SCAN single point, 5 runs: from 27 s (24 atoms, 65 k-points, cell with vacuum) to 38 s (8 atoms, 1,105 k-points) on 16 vCPUs, summing to 2.8 min.", "Together these used 2.3 vCPU-hours.", "These runs were for 3 cuts of its faces together."]}}